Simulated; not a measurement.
{"formula": "YPt8Sb2", "space_group": "C2/m", "property": "optical response and colour of a metal", "method": {"name": "r²SCAN", "program": "dft", "known_error": "In our tests on 21 metals, its reflectance near 633 nm missed the measured one by 4 percentage points in the median, but by 19 to 28 in copper, TiN and AuAl₂, and in an earlier test by 38 in VN."}, "notes": ["The spectrum is that of independent particles, without local fields or spin–orbit coupling. The free electrons' damping isn't calculated, but taken as 0.1 eV. The transitions between bands are smeared by 0.1 eV, and their lifetimes, which would smooth peaks and dips, are left out.", "A reflectance is a flat surface's at normal incidence, and the colour is that of its mirror reflection in daylight. They and ε are means over polarisations. The film is free-standing and has that mean ε, and the sunlight is AM1.5G. The sphere is far smaller than the wavelength, and a value for a range is a mean over photon energy.", "The lowest plasmon is taken as the first energy at which ε₁ rises through zero with an ε₂ under 2, or under 5 if that zero is sharp."], "structure": {"cell": {"a": 13.393, "b": 4.19, "c": 9.299, "beta": 129.44}, "sites": [["Y", "2a", 0, 0, 0], ["Pt", "4i", 0.0731, 0, 0.4234], ["Pt", "4i", 0.2546, 0, 0.8863], ["Pt", "4i", 0.2859, 0, 0.3375], ["Pt", "4i", 0.3514, 0, 0.6941], ["Sb", "4i", 0.4263, 0, 0.2376]], "relaxed_in": "r²SCAN", "starting_structure": "a calculated one from the Open Quantum Materials Database"}, "values": {"unscreened_plasma_energy_of_free_electrons_eV": 3.33, "least_unscreened_plasma_energy_over_polarisations_eV": 2.42, "polarisation_of_plasmon_and_onset": "in the direction in which the crystal conducts best", "lowest_plasmon_eV": null, "interband_onset_eV": null, "reflectance_percent": {"450 nm": 50, "550 nm": 54, "633 nm": 57, "650 nm": 58}, "permittivity_at_633_nm": {"ε1": -2.8, "ε2": 20}, "interband_ε2": {"0.5 eV": 82, "0.75 eV": 59, "1 eV": 44, "1.25 eV": 38, "1.5 eV": 29, "2 eV": 19, "3 eV": 14, "5 eV": 8.2}, "plasmonic_quality_−ε1/ε2_at_633_nm": 0.14, "colour_CIELAB": {"L*": 79, "a*": 1, "b*": 4, "C*": 4}, "sunlight_absorbed_by_an_opaque_piece_percent": 39, "daylight_through_a_10_nm_film_percent": 25, "width_of_hyperbolic_range_eV": 0.0, "absorption_of_a_small_sphere_in_water_um2_per_um3": {"400 to 700 nm": 16, "700 to 1350 nm": 4.2}, "mean_interband_ε2_from_800_to_2500_nm": 48}, "ground_state": {"method": "r²SCAN", "program": "dft", "energy_above_hull_meV_per_atom": 83, "magnetic_order": "none"}, "notes_on_the_results": {"notes": ["The free electrons' plasma energy is 3.33 eV (3.8 along b, 3.6 at 12° from a and 2.4 at 51° from c). The plasmon is given for light polarised in the direction in which the crystal conducts best. That polarisation's ε₁ first rises through zero at 4.13 eV, but with an ε₂ of 9.1 that is too damped to count as a plasmon. That polarisation has no plasmon up to 24 eV.", "For light polarised in the direction in which the crystal conducts best, the ε₂ of the transitions between bands is already over 1 at 0.3 eV, the lowest energy that is looked at, so no onset is given.", "At 633 nm, by axis, ε is −7.0 + 18i at 13° from a, −4.0 + 20i along b and 2.5 + 21i at 52° from c. Depending on the polarisation, the reflectance runs from 53 to 60%, a contrast of 7 points.", "The absorption of a small sphere of it in water has no strong, clear peak between 0.5 and 5 eV, but rises to 56 μm² per μm³ by 5 eV. The sphere's plasmon needs ε₁ near −3.5 and a small ε₂.", "From 0.33 eV to 3.99 eV, ε₁ is negative for one polarisation and positive for another, and that is the widest of several such stretches. But to count as hyperbolic it has to be larger in size than ε₂ in both, and no such range is 0.05 eV wide. Within that stretch it comes nearest at 0.78 eV, where ε is −30 + 71i at 9° from a and 19 + 45i nearly perpendicular to the ab plane."]}, "run_times": {"this_property": ["r²SCAN single point with independent-particle optics (11 atoms, 375 k-points, 198 bands, k·p interpolation between the k-points): 2.4 min on 16 vCPUs (Intel Xeon)."]}}